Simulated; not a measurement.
{"formula": "Sr5SeS4", "space_group": "C2/m", "property": "point defect", "of": {"defect": "interstitial S"}, "method": {"name": "HSE06 supercell at one k-point, with the atoms held where r²SCAN+rVV10 left them after a search in PBEsol, and corrected for its size", "program": "VASP 6.6.1, with our DFT code for the band gap and the permittivities, and pydefect 0.10.1 for the correction"}, "notes": ["Charges from +2 to −2 were calculated, in a supercell of 50 atoms whose images lie 10.5 Å apart. There, at one mean-value k-point, away from Γ, VASP relaxed 16 defect structures with PBEsol, and then, with r²SCAN+rVV10, the best at each charge that the defect held. A relaxation stops, often at its first step in the second functional, once it is predicted to gain under 4 meV more in the first or 8 meV in the second, and that gain is counted. One that runs out of steps may have up to 50 meV left. The size correction (after Kumagai and Oba) uses a static permittivity of 10.3.", "VASP then ran HSE06 on six of the defect's structures and on the perfect cell, with the atoms held. Those are the states that were stable in r²SCAN or might become so, and the hybrid hasn't tested any other charge. The valence-band top is the perfect cell's highest level, moved by r²SCAN's step from its k-point to the true top, and the gap of 3.3 eV is HSE06's by our DFT code.", "Only its likeliest places were calculated, so a lower one may have been missed. Only the nearest neighbours are listed, so longer bonds may be left out.", "The remaining notes are on the crystal's structure and ground state.", "The gap in r²SCAN+rVV10 is typically 20 to 30% too narrow, by our tests."], "caution": "Some of these results are doubtful; see the notes after them.", "values": {"host_band_gap_eV": 3.29, "stable_charges": [2, 0, -2], "further_charges_may_be_stable": true, "transition_levels": [{"charges": "+2/0", "above_valence_band_eV": 0.2, "below_conduction_band_eV": 3.09}, {"charges": "0/-2", "above_valence_band_eV": 3.07, "below_conduction_band_eV": 0.22}]}, "structure": {"cell": {"a": 14.216, "b": 4.285, "c": 10.502, "beta": 119.5}, "sites": [["Sr", "2a", 0, 0, 0], ["Sr", "4i", 0.2019, 0, 0.8045], ["Sr", "4i", 0.3969, 0, 0.6034], ["Se", "2c", 0, 0, 0.5], ["S", "4i", 0.2007, 0, 0.2981], ["S", "4i", 0.4008, 0, 0.0996]], "relaxed_in": "r²SCAN+rVV10", "starting_structure": "a calculated one from the Alexandria database"}, "ground_state": {"method": "r²SCAN+rVV10", "program": "our DFT code", "energy_above_hull_meV_per_atom": 5, "magnetic_order": "none"}, "notes_on_the_results": {"notes": ["As the Fermi level rises through the gap, the defect's charge goes from +2 to 0, then −2. (+2/0) lies 0.20 eV above the valence-band top and 3.09 eV below the conduction-band bottom. It takes more than one electron at once, but there the charge +1 lies 0.03 eV higher, so near that a negative U isn't shown. (0/−2) lies 3.07 eV above the valence-band top and 0.22 eV below the conduction-band bottom. It takes more than one electron at once (negative U), and there the charge −1 lies 0.38 eV higher.", "Counting from the valence-band top, the study from r²SCAN+rVV10's energies, in the same gap, has (+2/+1) at 0.23 eV; (+1/0) at 0.28 eV; (0/−2) at 3.02 eV.", "At a charge of −2, it has 4 Sr at 2.67 Å and 4 S at 3.07 to 3.10 Å. At a charge of 0, it has 1 S at 2.07 Å, and one S atom has moved 1.0 Å away from it. At a charge of +2, it has 2 Se at 2.41 Å, 1 S at 2.48 Å and 1 Sr at 2.69 Å, and one Sr atom has moved 0.7 Å away from it.", "That near the valence-band top, and at so high a charge, (+2/0) may not lie in the gap at all, given the error of the correction for the cell's size. That near the conduction-band bottom, and at so high a charge, (0/−2) may not lie in the gap at all, given the error of the correction for the cell's size.", "HSE06 often makes so wide a gap too narrow, by a few tenths of an eV or, in the widest, by over 2 eV, so levels may lie further from one edge or both than is given, and one just inside the true gap may be missed."], "on_the_method": {"known_error": "This sort of defect wasn't checked systematically, but donors' levels deeper than 0.1 eV were 0.3 eV from measured ones on average, and anion vacancies' 0.5 eV."}}, "run_times": {"this_property": ["Our DFT code, r²SCAN single point, 2 runs (10 atoms): 6 s (36 k-points) and 16 s (144 k-points) on 4 vCPUs (AMD EPYC).", "Our DFT code, r²SCAN single point with band energies (10 atoms, 36 k-points, bands at 86 k-points): 8 s on 16 vCPUs (AMD EPYC).", "Our DFT code, r²SCAN single point with band energies (10 atoms, 36 k-points, bands at 33 k-points): 13 s on 4 vCPUs (AMD EPYC).", "Our DFT code, HSE06 single point with band energies (10 atoms, 36 k-points, bands at 1 k-point): 43 s on 16 vCPUs (Intel Xeon).", "Our DFT code, r²SCAN single point with band energies (10 atoms, 81 k-points, bands at 4 k-points): 12 s on 4 vCPUs (Intel Xeon).", "Our DFT code, r²SCAN DFPT Γ-point phonons, permittivity and Born charges with their ground state (10 atoms, 36 k-points, further k-points of its own for the field's response): 22 s on 16 vCPUs (Intel Xeon).", "pydefect, finite-size charge corrections, 27 runs: 2 to 5 s each on 4 vCPUs (AMD EPYC), summing to 76 s.", "Its runs, timed or not, include those on the perfect crystal, and the semilocal search for the defect's structures."]}}